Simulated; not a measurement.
{"formula": "Y3MgIn2", "space_group": "Cmmm", "property": "electric field gradients and quadrupole couplings", "method": {"name": "r²SCAN", "program": "dft", "known_error": "In our tests on 74 crystals, 83 quadrupole couplings of various elements lay typically 10% from the measured ones, and within 25% four times in five, though small ones can be far off."}, "notes": ["The gradients are for atoms at rest. Vzz is the tensor's principal value of largest size. A coupling is the size of eQVzz/h, for the isotope's tabulated quadrupole moment Q (Stone, IAEA, INDC(NDS)-0833, 2021). A site's number counts its element's sites in the structure's order.", "Spin–orbit coupling is left out, which can move the gradients at and beside In. In our tests it moved some heavy elements' by next to nothing, and Bi's in Bi₂Se₃ by over half."], "caution": "Some of these results are doubtful; see the notes after them.", "values": {"sites": {"Y1": {"Vzz_1e21_V_per_m2": 1.55, "asymmetry": 0.22}, "Y2": {"Vzz_1e21_V_per_m2": -0.74, "asymmetry": 0.34}, "Mg": {"Vzz_1e21_V_per_m2": -0.76, "asymmetry": 0.07, "isotope": "25Mg", "quadrupole_coupling_size_MHz": 3.64, "highest_NQR_line_MHz": 1.09}, "In": {"Vzz_1e21_V_per_m2": 2.76, "asymmetry": 0.27, "Vzz_axis": "along c", "isotope": "115In", "quadrupole_coupling_size_MHz": 51.6, "highest_NQR_line_MHz": 8.55}}}, "structure": {"cell": {"a": 5.272, "b": 15.928, "c": 3.81}, "sites": [["Y", "2a", 0, 0, 0], ["Y", "4i", 0, 0.3297, 0], ["Mg", "2c", 0.5, 0, 0.5], ["In", "4j", 0, 0.159, 0.5]], "relaxed_in": "r²SCAN", "starting_structure": "a calculated one from the Alexandria database"}, "ground_state": {"method": "r²SCAN", "program": "dft", "energy_above_hull_meV_per_atom": 26, "magnetic_order": "none"}, "notes_on_the_results": {"notes": ["By Löwdin's projections, In's p orbital along the axis of Vzz holds 0.80 electrons, and the two across it 0.91 each on average. These counts move charge from anions to cations, so they compare only between sites with like neighbours, and to about 0.03 electron. In our tests an imbalance of under 0.2 electron followed the gradient poorly.", "At Y1, Y2 and Mg, a coarser mesh of k-points may change the gradient by up to a quarter, or by 0.04 × 10²¹ V/m² where it is small."]}, "run_times": {"this_property": ["r²SCAN single point with electric field gradients (6 atoms, 2,496 k-points): 13 s on 16 vCPUs (AMD EPYC).", "r²SCAN single point with electric field gradients (6 atoms, 1,188 k-points): 22 s on 4 vCPUs (AMD EPYC).", "r²SCAN single point (6 atoms, 560 k-points): 17 s on 4 vCPUs (AMD EPYC).", "Together these used 6.1 vCPU-minutes."]}}